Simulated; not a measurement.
{"formula": "Ca2Pd9Ga3", "space_group": "C2/c", "property": "relaxed structure and formation energy", "method": {"name": "r²SCAN", "program": "dft", "known_error": "On alloys and other crystals with few anions or none in our tests, it missed measured formation enthalpies by 0.05 eV per atom and volumes by 1.5% on average. Its competing phases and elements may have used any of our builds. Put on one zero, their energies agreed within 0.13 meV per atom in nine of ten, but about one magnetic run in fifty ended in another state."}, "notes": ["A learned potential took the relaxation's first steps, and DFT finished it. No distortion of lower symmetry was looked for, except any that an order of spins or orbitals brings, so the crystal may be unstable against one.", "The hull is built from a list of measured and predicted phases of these elements, in the same method. Most of those were relaxed by a learned potential and then loosely by DFT, which in a few left the potential's cell as it was.", "In our tests the cohesive energies of 22 transition metals missed by 0.4 eV per atom on average, and a compound carries its elements' errors in proportion.", "The states at the Fermi level are averaged over about 0.1 eV.", "A label such as Pd1 counts that element's sites, in the structure's order.", "The formation energy is relative to fcc Ca, fcc Pd (ferromagnetic in r²SCAN, unlike the real metal; the moments lower that metal by about 10 meV per Pd atom) and α-Ga.", "Our list of phases has no other structure of this formula, so none was compared."], "values": {"formation_energy_eV_per_atom": -0.705, "energy_above_hull_meV_per_atom": 0, "cohesive_energy_eV_per_atom": 4.25, "band_gap_eV": 0.0, "states_at_fermi_level_per_eV_per_atom": 0.39, "unenhanced_sommerfeld_coefficient_mJ_per_K2_per_mol_of_atoms": 0.92, "density_g_per_cm3": 8.92, "volume_Å3_per_atom": 16.59, "magnetic_order": "none", "dimensions_of_bonding": 3, "is_polar": false, "nearest_neighbours_Å": {"Pd–Ga": 2.48, "Ca–Pd": 2.96}, "neighbours": {"Ca": "11 Pd at 2.96 to 3.21 Å and 6 Ga at 3.36 to 3.45 Å", "Pd1 and Pd4": "2 Ga at 2.48 to 2.50 Å (131 to 133° apart), 8 Pd at 2.76 to 3.13 Å and 2 Ca at 3.07 to 3.21 Å [distorted icosahedron]", "Pd2": "3 Ga (1 at 2.54 and 2 at 2.67 Å), 6 Pd at 2.77 to 3.11 Å and 3 Ca (1 at 2.98, 1 at 3.02 and 1 at 3.04 Å)", "Pd3": "3 Ga (1 at 2.57, 1 at 2.67 and 1 at 2.70 Å), 8 Pd at 2.72 to 3.13 Å and 2 Ca at 3.13 and 3.17 Å", "Pd5": "3 Ga (1 at 2.55 and 2 at 2.66 Å), 5 Pd at 2.76 to 2.90 Å and 3 Ca (1 at 2.96, 1 at 2.97 and 1 at 2.99 Å)", "Ga1 and Ga2": "8 Pd at 2.48 to 2.70 Å and 4 Ca at 3.36 to 3.45 Å"}, "lowest_mixture_of_other_formulas": [{"formula": "Pd2Ga", "space_group": "Pnma", "share_of_atoms": 0.5, "formation_energy_eV_per_atom": -0.645, "structure_is_from": "the Materials Project"}, {"formula": "CaPd2", "space_group": "Fd-3m", "share_of_atoms": 0.357, "formation_energy_eV_per_atom": -0.716, "structure_is_from": "the Materials Project"}, {"formula": "CaPd3Ga2", "space_group": "Imma", "share_of_atoms": 0.143, "formation_energy_eV_per_atom": -0.818, "structure_is_from": "our own calculations"}], "energy_above_that_mixture_meV_per_atom": -10}, "structure": {"cell": {"a": 13.306, "b": 7.673, "c": 10.093, "beta": 115.65}, "sites": [["Ca", "8f", 0.1698, 0.0865, 0.2486], ["Pd", "4e", 0, 0.3727, 0.25], ["Pd", "8f", 0.0575, 0.0798, 0.9207], ["Pd", "8f", 0.0984, 0.4142, 0.0433], ["Pd", "8f", 0.1047, 0.317, 0.7466], ["Pd", "8f", 0.2267, 0.4147, 0.4261], ["Ga", "4c", 0.25, 0.25, 0], ["Ga", "8f", 0.0859, 0.238, 0.4982]], "relaxed_in": "r²SCAN", "before_relaxation": {"source": "a guess, made by putting other elements into another crystal's structure, and relaxing or resizing it with learned potentials", "space_group": "C2/c", "cell": {"a": 13.258, "b": 7.634, "c": 10.187, "beta": 115.36}, "sites": [["Ca", "8f", 0.1696, 0.0849, 0.2497], ["Pd", "4e", 0, 0.3711, 0.25], ["Pd", "8f", 0.058, 0.08, 0.9237], ["Pd", "8f", 0.1006, 0.4145, 0.0498], ["Pd", "8f", 0.1057, 0.3147, 0.7477], ["Pd", "8f", 0.2268, 0.4145, 0.4264], ["Ga", "4c", 0.25, 0.25, 0], ["Ga", "8f", 0.0857, 0.2404, 0.4988]]}}, "notes_on_the_results": {"notes": ["The relaxed crystal is itself among the listed phases, one built by analogy with a form of Ca₂Pd₉Ge₃.", "No lower state came from starting with parallel spins."]}, "run_times": {"relaxation_and_ground_state": ["The learned potential PET-MAD, first guess at the structure, which DFT may not use (28 atoms): 10 s on 4 vCPUs (AMD EPYC).", "r²SCAN single point, 5 runs (28 atoms): from 16 s (3×3×3 k-mesh, spin-polarised) to 79 s (200 k-points) on 16 vCPUs, summing to 2.9 min.", "r²SCAN relaxation (28 atoms, 100 k-points, 6 steps): 59 s on 16 vCPUs (Intel Xeon).", "r²SCAN single point with band energies (28 atoms, 100 k-points, bands at 168 k-points): 2.0 min on 16 vCPUs (Intel Xeon).", "Together these used 96 vCPU-minutes."]}}